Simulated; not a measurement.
{"formula": "Bi2FeF8", "space_group": "C2/m", "property": "refractive index and optical absorption", "method": {"name": "r²SCAN+U by independent particles, moved to HSE06's gap, without excitons, local fields, phonons or spin–orbit coupling", "program": "dft", "known_error": "We have no test on magnets, and in our tests on 54 other crystals with direct gaps over 1.2 eV, it missed the refractive index measured below the gap by 3% on average."}, "notes": ["Those differ slightly, which adds to the error of any difference between the runs, and can by itself fail a check.", "In a magnet one shift for all transitions is crude, and those within an ion's own shell, which colour many such crystals, are missing. If p, d or f levels of Bi form a band edge, spin–orbit coupling mixes them, which can brighten a weak or forbidden transition, though not one that parity forbids, and can shrink the spread between polarisations.", "The onsets share the error of HSE06's gap. In our tests on 44 magnetic insulators of 3d metals, HSE06 missed the measured gap, mostly an edge of absorption, by 0.7 eV on average, and was usually too wide.", "The remaining notes are on the crystal's structure and ground state.", "In our tests on five chlorides and bromides, the gap in r²SCAN with a U was up to 1.5 eV too narrow. We have tested no fluoride, whose gap may be several eV too narrow.", "With spin–orbit coupling a gap in r²SCAN+U is usually too narrow, so it needn't be nearer the real one than the gap without.", "r²SCAN+U can choose the wrong magnetic order, or give one to a crystal that really has none."], "caution": "Some of these results are doubtful; see the notes after them.", "values": {"refractive_index_at_long_wavelengths": 1.74, "electronic_permittivity": 3.02, "refractive_index_at_589_nm": 1.77, "refractive_index_at_589_nm_by_polarisation": {"at 15° from c": 1.76, "along b": 1.77, "at 34° from a": 1.78}, "birefringence_at_long_wavelengths": 0.019, "birefringence_at_589_nm": 0.017, "abbe_number": 33, "onset_of_direct_absorption_at_1_per_μm_eV": 4.37, "onset_above_band_gap_eV": 1.25, "onset_of_direct_absorption_at_10_per_μm_eV": 5.53, "direct_absorption_at_589_nm_per_μm": 0, "efficiency_of_an_ideal_solar_cell_0.5_μm_thick_by_direct_absorption_percent": 0.7}, "structure": {"cell": {"a": 9.916, "b": 7.324, "c": 4.689, "beta": 109.29}, "sites": [["Bi", "4i", 0.3233, 0, 0.6447], ["Fe", "2a", 0, 0, 0], ["F", "4i", 0.1291, 0, 0.7529], ["F", "4i", 0.411, 0, 0.1625], ["F", "8j", 0.1485, 0.1898, 0.2637]], "relaxed_in": "r²SCAN+U (U = 2.5 eV on Fe)", "starting_structure": "a guess, made by putting other elements into another crystal's structure, and relaxing or resizing it with learned potentials"}, "ground_state": {"method": "r²SCAN+U", "program": "dft", "energy_above_hull_meV_per_atom": 24, "magnetic_order": "antiferromagnetic"}, "notes_on_the_results": {"notes": ["Every transition is moved up by 0.43 eV, which makes the least direct gap 3.12 eV, as in HSE06. That is also its band gap.", "The transition across r²SCAN+U's least direct gap is forbidden or nearly so: its Kane energy 2|p|²/m is under 0.01 eV. No transition at that point up to 3.0 eV higher has a mean Kane energy of 1 eV.", "Direct absorption that is under 1 per μm, but can still matter in a thick piece, begins at the least direct gap of 3.12 eV.", "Some polarisation reaches 1 per μm at 3.49 eV, but from 3.60 to 4.12 eV none does, and only at 5.26 eV do they all. The first polarisation lies at 5° from c and the last along b, 90° apart. In between, the strongest absorption falls back to 0.43 per μm, at 4.88 eV.", "Up to 10 eV, the mean ε₂, smoothed by 0.1 eV, has peaks of 3.9 at 7.2 eV and 4.1 at 8.8 eV.", "Sunlight (AM1.5G) offers 1.3 mA/cm² above the band gap of 3.12 eV, of which a film 500 nm thick on a mirror, with no reflection at its front, absorbs 0.3. With only the radiative loss of a perfect absorber with that gap, a film's efficiency would be 0.7%.", "Spin–orbit coupling, which is left out, narrows the band gap by an estimated 0.65 eV, and may move the onsets by as much. The Abbe number would be lower, with the edge so near to blue light. A solar cell's efficiency could be far from this one.", "A weaker band lies below the main absorption, and the onset at 1 per μm may be either's."]}, "run_times": {"this_property": ["HSE06 single point with band energies (22 atoms, 30 k-points, bands at 6 k-points, spin-polarised): 76 s on 16 vCPUs (AMD EPYC).", "PBEsol+U single point, 2 runs (22 atoms, 9 k-points, spin-polarised): 9 to 11 s each on 4 vCPUs (AMD EPYC).", "PBEsol+U search for the lowest filling of the orbitals (22 atoms, 9 k-points, spin-polarised, light settings): 32 s on 4 vCPUs (AMD EPYC).", "HSE06 single point with band energies (22 atoms, 30 k-points, bands at 6 k-points, spin-polarised): 9.5 min on 16 vCPUs (AMD EPYC).", "r²SCAN+U single point with independent-particle optics, 2 runs (22 atoms, 128 k-points, spin-polarised): 40 s (1 k-point for the optics, 46 empty bands) and 30 min (78 empty bands, k·p interpolation between the k-points) on 16 vCPUs (AMD EPYC).", "Together these used 11 vCPU-hours."]}}